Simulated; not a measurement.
{"subject": "Diffusion of one Hf adatom at an A step (with a square microfacet) of Re(0001)", "series": ["Adatoms at an A step (with a square microfacet) of Re(0001), in which the adatom changes", "Hf adatoms at an A step (with a square microfacet) of metals' close-packed faces, in which the substrate's metal changes"], "substrate": "The cell has Re₁₀₈ and one adatom, in 8.25 × 19.58 Å at 90°, and is 24.9 Å high. It was cut from the hcp crystal (a = 2.752 Å in r²SCAN+rVV10, and r²SCAN+rVV10's c/a of 1.618), with close-packed rows along x, and its lowest 54 atoms are held. The slab is the vicinal (1 0 -1 8) face, whose straight steps have no kinks and lie only four or five rows apart. The clean slab was relaxed in each semilocal method, also from one random shake, which found nothing lower by over 0.02 eV. No other reconstruction was tried, whatever the real face does.", "method": {"r²SCAN+rVV10": "Plane-wave PAW in the DFT code, with a cutoff of 450 eV (the middle of a smooth one), 4 × 2 k-points shifted off Γ, Gaussian smearing of 0.15 eV extrapolated to zero, and a dipole correction. Spin is collinear, with a free moment. Each site and saddle is converged to 0.03 eV/Å on DFT's own forces, and each saddle's DFT curvature along its path is negative or nearly zero, unless a doubt says otherwise. Forces had an SCF tolerance of 1e-6 eV an atom, which is looser than the default. Each energy had the default, and the program's search for lower electronic states.", "PBEsol": "Converged in the same way at its own lattice constant (-0.0%), with a cutoff of 420 eV. Its points began at r²SCAN+rVV10's, and it had no search of its own for other sites or paths.", "RPBE": "Converged in the same way at its own lattice constant (+1.2%), with a cutoff of 420 eV. Its points began at r²SCAN+rVV10's, and it had no search of its own for other sites or paths.", "search": "The learned potential PET-MAD-S v1.6.0, corrected to this case's 44 r²SCAN+rVV10 points, proposed the structures. From 17 unlike places it found 8 sites and traced 7 paths between sites, and 6 exchanges with one surface atom, of which DFT followed the lowest if it came within about 0.6 eV of the hops. Every energy here is DFT's, but which sites a saddle joins, and the stability of each point in other directions, rest on that corrected potential.", "left_out": "The energies have no zero-point or thermal part, and no spin–orbit coupling. The cell is neutral, and the surface has no defects but those named."}, "known_errors": ["Against 5 measured barriers along steps, r²SCAN+rVV10's median error is 35% (0.27 eV), and against 10 measured Ehrlich–Schwoebel barriers it is 0.15 eV (120% of their mean size), with 0.68 eV the worst. PBEsol's are 39% and 136%, and RPBE's 30% and 98%. Always guessing the median measured value would err by 18% and 0.05 eV (44%), so both miss our marks. It was noticed afterwards that one measured descent probably counts from a trap at the step's brink. Counted so, r²SCAN+rVV10's median error falls to 0.10 eV (85%), which still misses. Real steps have kinks, at which descent can be easier. On flat faces, mostly of metals, r²SCAN+rVV10's barriers have a median error of 26% against 87 measurements, which misses our mark of 20%.", "Against 26 measured adsorption energies of metal atoms, nearly all on metals, r²SCAN+rVV10's median error is 26% (0.53 eV; always guessing the measured median gives 15%), and it binds too strongly in 21. That misses our mark of 10%.", "A harder search from other starts, begun on another potential, was made for 7 random cases of this sort (1 slower one had not ended, and may do worse). It changed none of 27 barriers by over 0.03 eV, and 1 more had a value in only one of the searches. Rearranged structures are only met by chance, and it met one over 0.1 eV below the usual search's lowest in none of those cases.", "In 4 random cases at steps, one more layer with a finer k-mesh and more vacuum changed barriers by a mean of 0.02 eV (4% of their mean size) and at most 0.05 eV, and adsorption energies by a mean of 0.01 eV (1% or less of their mean size) and at most 0.01 eV. It changed one case's Ehrlich–Schwoebel barriers by more, from +0.09 to -0.06 eV by a hop, and from -0.07 to -0.16 by exchange. Wider terraces weren't tried. "], "meanings": "An adsorption energy is from the clean slab and the free atom, and is negative where the atom binds. The terrace's hop runs along the step, between the first and second rows behind the edge's own. A barrier for descending counts from the lowest site at the brink, or from the terrace's if the brink has none. An Ehrlich–Schwoebel barrier is the descent's saddle less that of the terrace's hop. In an exchange the adatom takes the place of an atom of the edge, and pushes it out to the step's foot. Exchange on the terrace and along the foot isn't covered, though on some (100) faces it is the terrace's easier move.", "energies_eV": {"barrier for hopping along the step's foot": {"r²SCAN+rVV10": 0.203, "PBEsol": 0.24, "RPBE": 0.227}, "barrier for descending by a hop": {"r²SCAN+rVV10": 0.898, "PBEsol": 0.911, "RPBE": 0.809}, "Ehrlich–Schwoebel barrier, by a hop": {"r²SCAN+rVV10": 0.915, "PBEsol": 0.884, "RPBE": 0.795}, "barrier for descending by exchange": {"r²SCAN+rVV10": 0.794, "PBEsol": 0.86, "RPBE": 0.792}, "Ehrlich–Schwoebel barrier, by exchange": {"r²SCAN+rVV10": 0.81, "PBEsol": 0.834, "RPBE": 0.778}, "adsorption energy at the step's foot": {"r²SCAN+rVV10": -7.836, "PBEsol": -8.191, "RPBE": -6.861}}, "agreement_between_methods": ["The barrier for hopping along the step's foot spans 0.037 eV among these 3 methods, or 17% of their mean size.", "The adsorption energy at the step's foot spans 1.330 eV among these 3 methods, or 17% of their mean size.", "Of descent by a hop and descent by exchange, descent by exchange is lower in r²SCAN+rVV10 and PBEsol, while the two lie within 0.02 eV in RPBE.", "They agree on the sign of each energy that more than one of them gives."], "rates_per_second": {"about": "At 25, 100, 250 and 400 °C, for crossing one copy of that saddle from the site that its barrier counts from, by transition-state theory with no tunnelling or recrossing. Every method takes r²SCAN+rVV10's prefactors, which treat the adatom alone, on a held slab, as a quantum harmonic oscillator. The prefactors haven't been checked against measurements, and an error of 0.1 eV in a barrier changes a rate 49-fold at 25 °C and 5.6-fold at 400 °C.", "hopping on the terrace": {"prefactor": "1.4e12, 1.4e12, 1.4e12, 1.4e12 (from vibrations of 1.9, 2.1 and 5.2 THz at the site, and 2.7 and 5.1 THz across the saddle)", "note": "The barrier is under 3 kT from 250 °C in r²SCAN+rVV10, PBEsol and RPBE. The motion is then no longer by separate hops, and the rate is only a scale.", "r²SCAN+rVV10": "8.8e9, 2.5e10, 7.9e10, 1.5e11", "PBEsol": "8.2e9, 2.3e10, 7.6e10, 1.5e11", "RPBE": "1.1e10, 2.9e10, 8.8e10, 1.6e11", "fastest_over_slowest": "1.3, 1.2, 1.2, 1.1"}, "hopping along the step's foot": {"prefactor": "1.7e12, 1.7e12, 1.7e12, 1.7e12 (from vibrations of 1.9, 2.5 and 4.3 THz at the site, and 2.6 and 4.6 THz across the saddle)", "r²SCAN+rVV10": "6.4e8, 3.1e9, 1.9e10, 5.2e10", "PBEsol": "1.5e8, 9.8e8, 8.4e9, 2.7e10", "RPBE": "2.5e8, 1.5e9, 1.1e10, 3.4e10", "fastest_over_slowest": "4.2, 3.2, 2.3, 1.9"}, "descending by a hop": {"prefactor": "1.8e12, 1.8e12, 1.8e12, 1.8e12 (from vibrations of 1.8, 2.3 and 5.0 THz at the site, and 2.4 and 4.6 THz across the saddle)", "r²SCAN+rVV10": "1.2e-3, 1.3e0, 4.0e3, 3.4e5", "PBEsol": "7.1e-4, 8.8e-1, 3.0e3, 2.7e5", "RPBE": "3.8e-2, 2.1e1, 2.9e4, 1.6e6", "fastest_over_slowest": "53, 24, 9.6, 5.8"}, "descending by exchange": {"prefactor": "1.4e12, 1.4e12, 1.4e12, 1.4e12 (assumed to be that for hopping on the terrace, so these rates may be tenfold off or more)", "r²SCAN+rVV10": "5.5e-2, 2.7e1, 3.2e4, 1.6e6", "PBEsol": "4.2e-3, 3.5e0, 7.5e3, 5.3e5", "RPBE": "5.9e-2, 2.9e1, 3.4e4, 1.7e6", "fastest_over_slowest": "14, 8.3, 4.5, 3.2"}}, "sites_and_saddles_in_r²SCAN+rVV10": {"terrace site": {"nearest_neighbours_A": "1 Re at 2.58, 2 Re at 2.60", "distance_beyond_the_edge's_row_A": -3.16, "height_over_the_edge's_row_A": 2.13, "most_displaced_atom_of_the_slab": "Re, by 0.09 Å", "adatom's_Bader_charge_e": 1.02, "adatom's_Hirshfeld_moment_muB": 0.0, "change_in_the_work_function_eV": -0.58, "atoms_around_the_adatom_A": "Hf 0.00 0.00 0.00; Re 0.00 -1.14 -2.31; Re 1.42 1.28 -1.76; Re -1.42 1.28 -1.76; Re 2.74 -1.05 -2.32; Re -2.74 -1.05 -2.32; Re 0.00 3.52 -1.37; Re 0.00 0.93 -3.97"}, "saddle on the terrace": {"nearest_neighbours_A": "1 Re at 2.49, 1 Re at 2.51", "distance_beyond_the_edge's_row_A": -3.45, "height_over_the_edge's_row_A": 2.1, "most_displaced_atom_of_the_slab": "Re, by 0.16 Å", "adatom's_Bader_charge_e": 0.99, "adatom's_Hirshfeld_moment_muB": 0.0, "change_in_the_work_function_eV": -0.58, "adatom's_rough_share_of_the_motion_along_the_path": 0.93, "atoms_around_the_adatom_A": "Hf 0.00 0.00 0.00; Re 0.75 1.68 -1.69; Re -0.74 -0.85 -2.24; Re -2.03 1.49 -1.65; Re 2.07 -0.78 -2.17; Re -0.66 3.85 -1.28; Re -0.67 1.22 -3.90; Re -3.43 -0.78 -2.22; Re 3.48 1.53 -1.75"}, "site at the brink": {"energy_over_the_terrace_site_eV": 0.148, "nearest_neighbours_A": "1 Re at 2.52, 1 Re at 2.62, 1 Re at 2.63", "distance_beyond_the_edge's_row_A": -1.23, "height_over_the_edge's_row_A": 2.01, "most_displaced_atom_of_the_slab": "Re, by 0.25 Å", "adatom's_Bader_charge_e": 0.98, "adatom's_Hirshfeld_moment_muB": 0.0, "change_in_the_work_function_eV": -0.56, "atoms_around_the_adatom_A": "Hf 0.00 0.00 0.00; Re -0.01 1.90 -1.65; Re 1.42 -0.70 -2.09; Re -1.43 -0.69 -2.09; Re 2.73 1.57 -1.64; Re -2.75 1.59 -1.65; Re -0.01 -2.96 -2.67"}, "saddle of the descent by a hop": {"energy_over_the_terrace_site_eV": 1.046, "nearest_neighbours_A": "2 Re at 2.48", "distance_beyond_the_edge's_row_A": 0.91, "height_over_the_edge's_row_A": 1.75, "most_displaced_atom_of_the_slab": "Re, by 0.13 Å", "adatom's_Bader_charge_e": 0.84, "adatom's_Hirshfeld_moment_muB": 0.0, "change_in_the_work_function_eV": -0.52, "adatom's_rough_share_of_the_motion_along_the_path": 0.96, "atoms_around_the_adatom_A": "Hf 0.00 0.00 0.00; Re -1.49 -0.56 -1.91; Re 1.49 -0.57 -1.91; Re 0.00 -2.83 -2.31; Re -1.38 1.60 -3.50; Re 1.38 1.60 -3.50; Re 0.00 -0.79 -4.05"}, "saddle of the descent by exchange": {"energy_over_the_terrace_site_eV": 0.941, "nearest_neighbours_A": "1 Re at 2.59, 1 Re at 2.66, 1 Re at 2.72, 1 Re at 2.91", "distance_beyond_the_edge's_row_A": -0.65, "height_over_the_edge's_row_A": 1.48, "most_displaced_atom_of_the_slab": "Re, by 1.43 Å, with its neighbours 1 Re at 2.41, 1 Re at 2.43, 1 Re at 2.56, 1 Re at 2.65, 1 Hf at 2.66 Å", "adatom's_Bader_charge_e": 1.06, "adatom's_Hirshfeld_moment_muB": 0.0, "change_in_the_work_function_eV": -0.35, "adatom's_rough_share_of_the_motion_along_the_path": 0.24, "atoms_around_the_adatom_A": "Hf 0.00 0.00 0.00; Re -1.24 -1.50 -1.71; Re 1.15 2.03 -1.27; Re 1.59 -1.39 -1.70; Re -2.44 0.93 -1.29; Re 3.20 0.72 -1.16; Re -1.12 0.65 -3.37; Re 1.60 0.67 -3.39"}, "site at the step's foot": {"nearest_neighbours_A": "1 Re at 2.61, 1 Re at 2.69, 1 Re at 2.79, 1 Re at 2.87, 1 Re at 2.93", "distance_beyond_the_edge's_row_A": 2.38, "height_over_the_edge's_row_A": 0.14, "most_displaced_atom_of_the_slab": "Re, by 0.20 Å", "adatom's_Bader_charge_e": 1.2, "adatom's_Hirshfeld_moment_muB": 0.0, "change_in_the_work_function_eV": -0.28, "atoms_around_the_adatom_A": "Hf 0.00 0.00 0.00; Re -1.01 -0.28 -2.39; Re -0.98 -2.44 -0.57; Re 0.46 2.10 -1.78; Re 1.84 -0.23 -2.19; Re 1.79 -2.23 -0.65; Re -2.30 2.08 -1.85; Re 0.44 -2.57 -2.81"}, "saddle along the step's foot": {"energy_over_the_terrace_site_eV": -1.012, "nearest_neighbours_A": "1 Re at 2.54, 1 Re at 2.71, 2 Re at 2.84", "distance_beyond_the_edge's_row_A": 2.67, "height_over_the_edge's_row_A": 0.01, "most_displaced_atom_of_the_slab": "Re, by 0.30 Å", "adatom's_Bader_charge_e": 1.21, "adatom's_Hirshfeld_moment_muB": 0.0, "change_in_the_work_function_eV": -0.28, "adatom's_rough_share_of_the_motion_along_the_path": 0.93, "atoms_around_the_adatom_A": "Hf 0.00 0.00 0.00; Re 0.00 -0.63 -2.46; Re 0.00 -2.66 -0.52; Re -1.40 1.77 -1.72; Re 1.40 1.77 -1.72; Re -2.76 -0.52 -2.11; Re 2.77 -0.52 -2.11; Re -2.70 -2.56 -0.59; Re 2.71 -2.56 -0.59"}}, "clean_surface": {"work_function_eV": {"r²SCAN+rVV10": 4.76, "PBEsol": 4.76, "RPBE": 4.5}}, "free_atom": {"moment_muB": {"r²SCAN+rVV10": 2.0, "PBEsol": 2.0, "RPBE": 2.0}}, "run_times": ["r²SCAN+rVV10 relaxation of a bulk metal in the DFT code (2 atoms): 15 s on 8 vCPUs (AMD EPYC).", "r²SCAN+rVV10 relaxation of a clean slab (108 atoms): 1,430 s on 16 vCPUs (Intel Xeon).", "search for sites and paths on the learned potential PET-MAD-S v1.6.0 (109 atoms): 661 s on 8 vCPUs (Intel Xeon).", "r²SCAN+rVV10 single points that steer the search in the DFT code, 6 runs (109 atoms): 23 to 33 s each on one H100.", "search for sites and paths on the learned potential PET-MAD-S v1.6.0, corrected to the DFT points so far, 4 runs (109 atoms): 488 to 848 s each on 8 vCPUs (AMD EPYC, Intel Xeon).", "r²SCAN+rVV10 points that settle a minimum, and its search for lower states, in the DFT code, 5 runs (109 atoms): 86 to 106 s each on one H100.", "r²SCAN+rVV10 points that settle a saddle, and its search for lower states, in the DFT code, 4 runs (109 atoms): 80 to 118 s each on one H100.", "r²SCAN+rVV10 single point of a clean slab, with the search for lower states, in the DFT code (108 atoms): 2,062 s on 16 vCPUs (Intel Xeon).", "r²SCAN+rVV10 states of a free atom in the DFT code (1 atoms): 61 s on 8 vCPUs (AMD EPYC).", "r²SCAN+rVV10 single points for the adatom's vibrations in the DFT code, 6 runs (109 atoms): 31 to 37 s each on one H100.", "PBEsol relaxation of a bulk metal in the DFT code (2 atoms): 9 s on 8 vCPUs (AMD EPYC).", "PBEsol relaxation of a clean slab, 2 runs (108 atoms): 100 to 880 s each on 16 vCPUs (Intel Xeon 6975P-C).", "PBEsol single point of a clean slab, with the search for lower states, in the DFT code (108 atoms): 758 s on 16 vCPUs (Intel Xeon).", "PBEsol states of a free atom in the DFT code (1 atoms): 22 s on 8 vCPUs (AMD EPYC).", "PBEsol points that settle a minimum, and its search for lower states, in the DFT code, 3 runs (109 atoms): 55 to 69 s each on one H100.", "PBEsol points that settle a saddle, and its search for lower states, in the DFT code, 4 runs (109 atoms): 56 to 87 s each on one H100.", "RPBE relaxation of a bulk metal in the DFT code (2 atoms): 8 s on 8 vCPUs (AMD EPYC).", "RPBE relaxation of a clean slab, 2 runs (108 atoms): 94 to 1,008 s each on 16 vCPUs (Intel Xeon, Intel Xeon 6975P-C).", "RPBE single point of a clean slab, with the search for lower states, in the DFT code (108 atoms): 627 s on 16 vCPUs (Intel Xeon).", "RPBE states of a free atom in the DFT code (1 atoms): 27 s on 8 vCPUs (AMD EPYC).", "RPBE points that settle a minimum, and its search for lower states, in the DFT code, 3 runs (109 atoms): 63 to 103 s each on one H100.", "RPBE points that settle a saddle, and its search for lower states, in the DFT code, 4 runs (109 atoms): 63 to 74 s each on one H100."]}